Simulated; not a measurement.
{"formula": "V4SiSb2", "space_group": "I4/mcm", "property": "Mössbauer parameters", "of": {"nucleus": "121Sb"}, "method": {"name": "r²SCAN", "program": "dft", "known_error": "In our tests its isomer shifts missed 16 measured ones by 0.5 mm/s on average, and its quadrupole couplings missed 83 measured ones of various elements, three of them Sb's, by 10% in the median."}, "notes": ["The parameters are for atoms at rest. Velocities are for the γ ray of 37.13 keV. The coupling is eQVzz, for the ground level's tabulated quadrupole moment Q of −543 mb (Stone, IAEA, INDC(NDS)-0833, 2021).", "The hyperfine field rests on the calculated magnetic order, leaves out its orbital and dipolar parts, and isn't given as a value. At Sb in Pd₂MnSb it was 15% too large (Phys. Rev. C 13, OSTI 7362589).", "The isomer shift is against InSb, from the density at the nucleus by a straight line that is fitted to the measured shifts of 16 sites. In our tests that line put InSb itself at +0.47 mm/s, and not at zero. How well it ranks similar crystals hasn't been tested.", "Spin–orbit coupling is left out, which can move the gradients at and beside Sb. In our tests it moved some heavy elements' by next to nothing, and Bi's in Bi₂Se₃ by over half.", "The gradients are those of the magnetic state, whose order, uneven filling of the orbitals or slight distortion can give a site a gradient or an asymmetry that the structure's symmetry forbids.", "The remaining notes are on the crystal's structure and ground state.", "r²SCAN can give a metal moments that are too large, or that the real one lacks, and can choose the wrong order."], "values": {"sites": {"Sb": {"isomer_shift_mm_per_s": 1.34, "quadrupole_coupling_mm_per_s": 3.72, "Vzz_1e21_V_per_m2": -8.49, "asymmetry": 0.33, "Vzz_axis": "at right angles to c", "contact_hyperfine_field_T": null}}}, "structure": {"cell": {"a": 10.023, "c": 4.717}, "sites": [["V", "16k", 0.0801, 0.2062, 0], ["Si", "4a", 0, 0, 0.25], ["Sb", "8h", 0.1483, 0.6483, 0]], "relaxed_in": "r²SCAN", "starting_structure": "a calculated one from the Materials Project"}, "ground_state": {"method": "r²SCAN", "program": "dft", "energy_above_hull_meV_per_atom": 8, "magnetic_order": "antiferromagnetic"}, "notes_on_the_results": {"notes": ["At Sb the calculation gives a contact hyperfine field of zero.", "By Löwdin's projections, Sb's valence shell holds 1.60 s and 3.76 p electrons, of which the p orbital along the axis of Vzz holds 1.28 electrons, and the two across it 1.24 each on average. These counts move charge from anions to cations, so they compare only between sites with like neighbours, and to about 0.03 electron. In our tests an imbalance of under 0.2 electron followed the gradient poorly. In a few test crystals an s electron was worth about −19 mm/s of shift, and a p electron +1."]}, "run_times": {"this_property": ["r²SCAN single point with electric field gradients, 2 runs (14 atoms, spin-polarised): 28 s (375 k-points) and 69 s (1,029 k-points) on 16 vCPUs (AMD EPYC).", "r²SCAN single point (14 atoms, 375 k-points, spin-polarised): 46 s on 16 vCPUs (AMD EPYC).", "Together these used 38 vCPU-minutes."]}}